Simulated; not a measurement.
{"formula": "YIrZn11", "space_group": "C2/m", "property": "orbital make-up of the electronic states", "method": {"name": "r²SCAN, with Löwdin's projections of the states", "program": "our DFT code", "known_error": "In our tests on 61 crystals, our DFT code and VASP agreed within 0.05 eV on a centre and 1 point on a share nine times in ten, but another choice of orbitals often changes a share by 10 to 60% of itself, and typically moves a centre by 0.1 eV, or by 0.3 for an early metal's d and 0.7 for a metal's p."}, "notes": ["Our DFT code projects the states on free atoms' orbitals, made orthogonal by Löwdin's method, and our own script averages over energy, so counts and shares are approximate.", "A shell's centre is the mean energy of the middle 80% of its filled states, over all its element's atoms, and its marks are the means around their 10% and 90% points. Its count includes its share of the bonds, so a formally empty shell has one too.", "In our tests against measurement (in arXiv:1505.05245 and arXiv:2007.11150), r²SCAN put the d states of Zn and Cd 1.6 to 3.2 eV too high.", "Energies are from the Fermi level, and states are counted down to −12 eV, or −17 for Y 4d and Zn 3d. A shell may have gaps between its marks, so its centre is a mean and needn't be a level. Weight in a distant band can pull a mark far out, and the centre too.", "Densities of states are of both spins, and are converged to about 5%, except beside narrow peaks and in dips. Those at the Fermi level are averaged over about 0.1 eV, so beside a steep edge they take in its tail.", "The d shell of Y is wide enough to take in part of the neighbours' states, so its weight in the filled states and at the Fermi level can be too high.", "These states are calculated without spin–orbit coupling, which would split Ir 5d."], "caution": "Some of these results are doubtful; see the notes after them.", "structure": {"cell": {"a": 5.088, "b": 12.57, "c": 6.641, "beta": 111.52}, "sites": [["Y", "2a", 0, 0, 0], ["Ir", "2c", 0, 0, 0.5], ["Zn", "2d", 0, 0.5, 0.5], ["Zn", "4e", 0.25, 0.25, 0], ["Zn", "8j", 0.1085, 0.3902, 0.2163], ["Zn", "8j", 0.1581, 0.1753, 0.3555]], "relaxed_in": "r²SCAN", "starting_structure": "a calculated one from the Alexandria database"}, "values": {"filled_shells": {"Y 4d": {"electrons_per_atom": 2.9, "centre_eV": -2.3, "lower_mark_eV": -6.9, "upper_mark_eV": -0.3}, "Ir 5d": {"electrons_per_atom": 8.6, "centre_eV": -2.86, "lower_mark_eV": -5.7, "upper_mark_eV": -1.1}, "Zn 3d": {"electrons_per_atom": 10.0, "centre_eV": -7.69, "lower_mark_eV": -8.4, "upper_mark_eV": -7.1}}, "states_at_the_fermi_level_per_eV_per_atom": 0.32, "mean_states_per_eV_per_atom_in_ranges_from_the_fermi_level": {"−1.5 to 0 eV": 0.38, "−0.3 to 0 eV": 0.36, "0 to 0.3 eV": 0.3, "0 to 1.5 eV": 0.27}, "shares_at_the_fermi_level_percent": {"Y 4d": 23, "Ir 5d": 14, "Zn 3d": 2, "the rest": 61}, "states_at_the_fermi_level_per_eV_per_atom_of_its_element": {"Y 4d": 0.93, "Ir 5d": 0.58, "Zn 3d": 0.009}}, "ground_state": {"method": "r²SCAN", "program": "our DFT code", "energy_above_hull_meV_per_atom": 29, "magnetic_order": "none"}, "notes_on_the_results": {"notes": ["Within 1.5 eV of the Fermi level the density of states, per eV and atom and averaged over about 0.1 eV, is highest (0.45) at −1.15 eV. Within 1.5 eV of the Fermi level it is lowest (0.20) at the upper end of that range.", "The rest of the states lies in shells that aren't named, such as most elements' outer s, or in no orbital, as between the atoms. At the Fermi level it is so large that the named shells are a poor description. Most metals' empty p shells aren't projected on, so their neighbours' counts and shares take in part of that weight."]}, "run_times": {"this_property": ["Our DFT code, r²SCAN single point with density of states (13 atoms, 384 k-points, 2,475-point k-mesh for the density of states): 58 s on 16 vCPUs (AMD EPYC)."]}}